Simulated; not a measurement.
{"material": "amorphous SiO₂/largely crystalline HfO₂ with an oxide layer of 75% W and 25% Ge", "family": "dipole layers between amorphous silica and largely crystalline hafnia", "design": {"dopant": "W", "codopant": "Ge", "share": 25}, "added_cations_1e14_per_cm2": {"Ge": 1.81, "W": 5.44}, "method": "Learned potentials made this structure. NEP89 quenched the two films, and PET-MAD relaxed them, and then, with every mass set to 25 u, melted the middle of the stack at 5000 K, held it at 3200 K for 4.5 ps, cooled it to 1400 K in 9 ps and then to 100 K, and relaxed it. r²SCAN at 500 eV (PAW, Γ point, dipole correction) then relaxed it for up to 12 steps, towards 0.12 eV/Å. Atoms tagged 0 stayed where the potentials put them, and those tagged 2 moved as one body. The undoped stacks' and crystalline oxides' values were calculated beforehand in the DFT code, with the same PAW files. A threshold shift is the vacuum step of a blank, which is the same stack with a layer of HfO₂, less this stack's.", "check_against_measurements": "This method missed its check: for six elements, differences between mean shifts were 0.32 V off, where 0.25 was allowed and predicting no change gives 0.44. That supports a large change's direction, and not its size. The other quantities are unchecked. No measured shift was compared for Ge. No measured shift was compared for W.", "limits": "There is no silicon channel, gate metal or fixed charge, and the layer was put at the interface by hand. The potentials have no explicit long-range electrostatics. PET-MAD's energies favour large dipoles more than r²SCAN's do, so it probably exaggerates differences between layers. The slab's free faces can set its gap. The melt's height is fixed by an assumed volume for each oxide, which the added thickness mostly repeats.", "note": "This is one small glass. Its step scatters from glass to glass by 0.6 to 1.2 V, depending on the layer, so only the mean of many is a prediction. A state's shares are as the DFT code divides it among the atoms, and another division would give other shares.", "zero_of_the_shifts": "The blank only adds HfO₂ to HfO₂, which should shift nothing, yet its vacuum step lies 0.26 ± 0.05 V from that of the stack with no layer, for an unknown cause. So the zero of these shifts is unsure by about that much, and those from the blank were mostly more negative than the measured ones.", "threshold_shift_of_all_cells_V": {"mean": -0.291, "standard_error": 0.09, "cells": 120, "mean_from_the_stack_with_no_layer": -0.028}, "r2SCAN": {"vacuum_step_hafnia_less_silica_eV": -1.163, "slab_gap_eV": 2.913, "highest_filled_state_shares": {"O": 0.96, "Si": 0.0, "Hf": 0.04, "W": 0.0, "Ge": 0.0}, "lowest_empty_state_shares": {"O": 0.4, "Si": 0.0, "Hf": 0.02, "W": 0.57, "Ge": 0.0}, "threshold_shift_V": -0.337, "largest_force_left_eV_per_angstrom": 0.064, "dopants": {"Ge": {"effective_coordination_number": 4.68, "oxygen_bond_angstrom": 1.816, "share_of_its_oxygens_on_Si": 0.44, "share_of_its_oxygens_on_Hf": 0.22}, "W": {"effective_coordination_number": 4.26, "oxygen_bond_angstrom": 1.807, "share_of_its_oxygens_on_Si": 0.12, "share_of_its_oxygens_on_Hf": 0.6}}, "Si_O_Si_bridges": 44, "oxygens_on_one_Si": 8, "O_O_bonds": 0}, "structure_from_the_learned_potentials": {"cell_angstrom": [10.5, 10.5, 30.0], "elements": "O Si O O O O Si O O O Si O O O Si O O Si O Si O Si O O O Si O Si Si O Si Si O O O O Si O O O O O Si O O O O O Si Si Si Si O O O O O O O O Si O O Si Si Si O O Si O Si O O Hf O Hf Hf Hf Hf O Hf O Hf Hf O O Hf O Hf O Hf O Hf O O Hf O O O Hf O Hf O O O O O O O O O O Hf O O O O O O O O O O O Hf Hf Hf O Hf O O Hf O O O O Hf O Hf O Hf O O O W W O W W O Ge O O O O O W O O O O O O O O W O O O O O O Ge O", "tags": "010100001001101001000101011101000010001111011110110101011011111010010011112211221221121212112222111112212221122121222111122212211112121112222121111111111111111111111111111111", "positions_angstrom": [[2.121, 7.28, 5.031], [6.689, 8.645, 9.733], [10.264, 1.556, 7.766], [8.154, 10.471, 14.835], [2.691, 8.242, 7.52], [8.355, 8.876, 6.585], [4.831, 10.38, 5.914], [0.05, 10.174, 5.805], [3.389, 0.037, 14.808], [6.27, 8.581, 8.153], [0.687, 0.964, 6.542], [2.903, 8.894, 11.186], [1.609, 2.428, 9.486], [10.127, 7.461, 5.402], [2.524, 7.396, 10.773], [0.096, 8.623, 7.817], [5.405, 4.219, 6.18], [5.146, 6.037, 9.914], [1.073, 3.748, 7.37], [0.381, 2.865, 8.525], [3.674, 9.359, 5.336], [9.834, 3.916, 11.108], [3.021, 3.514, 5.507], [9.746, 7.199, 15.647], [0.8, 4.905, 5.047], [7.587, 1.201, 15.807], [10.288, 3.741, 15.04], [5.913, 0.678, 11.468], [0.868, 6.426, 5.614], [5.439, 4.804, 10.908], [1.425, 3.586, 5.795], [3.498, 0.993, 8.137], [4.831, 1.484, 5.44], [4.603, 10.494, 7.507], [8.223, 8.465, 10.294], [6.742, 6.724, 6.423], [9.913, 8.779, 6.355], [4.023, 2.496, 7.739], [3.471, 0.53, 9.671], [5.737, 2.201, 10.912], [3.297, 3.218, 11.227], [10.223, 5.473, 10.891], [6.857, 8.356, 6.667], [3.639, 6.524, 10.058], [6.407, 6.924, 19.835], [9.706, 3.401, 9.547], [6.014, 7.316, 10.37], [1.055, 6.288, 7.233], [4.867, 3.426, 11.493], [0.377, 6.37, 12.054], [1.317, 7.613, 8.123], [8.88, 8.46, 11.772], [0.813, 2.128, 5.392], [1.99, 6.518, 12.021], [2.126, 0.716, 7.284], [4.482, 0.24, 12.083], [1.973, 0.929, 11.683], [6.137, 9.443, 5.671], [8.652, 3.842, 12.229], [1.338, 7.427, 9.688], [3.176, 10.474, 11.169], [0.649, 3.198, 11.761], [4.962, 3.56, 13.158], [5.452, 5.758, 6.794], [8.447, 0.484, 13.311], [3.242, 7.932, 6.002], [4.287, 6.706, 6.187], [6.243, 10.094, 10.304], [4.372, 2.923, 6.196], [5.309, 5.519, 8.4], [1.886, 2.437, 11.081], [10.344, 7.854, 11.806], [0.981, 4.954, 21.272], [4.134, 0.31, 19.525], [2.511, 3.377, 22.948], [4.262, 4.791, 23.434], [4.69, 5.926, 19.646], [9.701, 1.423, 21.212], [4.261, 10.038, 23.448], [6.016, 5.903, 23.154], [2.988, 3.033, 17.7], [9.51, 3.373, 22.952], [0.761, 4.788, 23.434], [2.314, 8.709, 20.778], [3.277, 7.021, 20.376], [2.511, 0.651, 23.152], [0.493, 5.734, 19.458], [4.26, 8.664, 24.919], [9.394, 8.594, 20.687], [7.758, 3.416, 24.907], [2.315, 3.452, 20.823], [5.986, 1.074, 15.201], [9.512, 2.122, 24.536], [2.511, 8.625, 22.964], [4.258, 3.419, 24.905], [0.762, 10.036, 23.448], [9.025, 6.62, 20.393], [7.756, 6.36, 17.864], [8.194, 10.234, 21.252], [6.488, 8.031, 17.914], [7.315, 0.944, 17.396], [7.763, 4.789, 23.438], [0.761, 6.223, 24.965], [0.641, 7.723, 20.11], [4.262, 0.98, 24.964], [6.009, 3.378, 22.95], [6.009, 8.626, 22.964], [1.628, 4.026, 18.974], [8.068, 2.238, 20.441], [0.762, 0.979, 24.966], [0.764, 3.417, 24.905], [5.386, 9.149, 16.411], [2.512, 7.37, 24.543], [2.27, 4.363, 16.089], [7.767, 6.222, 24.968], [9.511, 0.646, 23.157], [6.014, 0.651, 23.154], [9.358, 4.578, 18.949], [7.058, 7.46, 15.668], [7.952, 5.114, 14.477], [0.453, 9.951, 21.339], [9.513, 5.901, 23.15], [9.51, 8.622, 22.963], [4.262, 6.224, 24.964], [6.252, 3.197, 20.876], [7.76, 10.036, 23.45], [6.012, 2.127, 24.535], [2.424, 9.84, 19.166], [3.109, 6.283, 16.847], [7.591, 4.714, 21.3], [4.715, 7.09, 17.884], [2.512, 2.127, 24.534], [3.95, 9.944, 21.313], [2.51, 5.903, 23.149], [5.791, 1.386, 20.186], [3.41, 2.27, 19.57], [7.386, 0.381, 19.331], [7.762, 0.977, 24.97], [9.513, 7.369, 24.543], [0.762, 8.664, 24.919], [6.013, 7.372, 24.545], [9.575, 1.2, 16.442], [7.757, 8.663, 24.921], [4.354, 4.39, 21.146], [0.991, 8.182, 15.823], [0.139, 0.553, 17.616], [8.04, 7.607, 12.944], [7.865, 5.477, 19.451], [4.634, 0.188, 15.966], [0.23, 9.275, 17.214], [8.908, 3.326, 13.98], [7.008, 0.769, 12.617], [5.757, 9.66, 18.973], [2.332, 4.19, 13.64], [9.438, 1.726, 13.38], [4.161, 2.82, 15.829], [3.9, 4.052, 14.583], [10.412, 5.79, 13.486], [1.511, 1.626, 17.362], [0.857, 9.197, 14.479], [4.438, 5.614, 15.181], [0.967, 2.101, 21.093], [6.324, 4.351, 19.198], [3.91, 4.791, 18.095], [8.241, 8.962, 18.984], [8.291, 6.824, 14.625], [9.74, 0.737, 19.182], [4.055, 1.027, 17.503], [1.371, 6.476, 17.786], [9.123, 9.919, 12.34], [7.785, 2.704, 15.206], [1.714, 6.511, 15.12], [1.018, 4.899, 14.689], [2.686, 8.349, 16.39]]}, "structure_after_r2SCAN": {"cell_angstrom": [10.5, 10.5, 30.0], "elements": "O Si O O O O Si O O O Si O O O Si O O Si O Si O Si O O O Si O Si Si O Si Si O O O O Si O O O O O Si O O O O O Si Si Si Si O O O O O O O O Si O O Si Si Si O O Si O Si O O Hf O Hf Hf Hf Hf O Hf O Hf Hf O O Hf O Hf O Hf O Hf O O Hf O O O Hf O Hf O O O O O O O O O O Hf O O O O O O O O O O O Hf Hf Hf O Hf O O Hf O O O O Hf O Hf O Hf O O O W W O W W O Ge O O O O O W O O O O O O O O W O O O O O O Ge O", "tags": "010100001001101001000101011101000010001111011110110101011011111010010011112211221221121212112222111112212221122121222111122212211112121112222121111111111111111111111111111111", "positions_angstrom": [[2.121, 7.28, 5.031], [6.682, 8.683, 9.728], [10.264, 1.556, 7.766], [8.052, 10.518, 14.808], [2.691, 8.242, 7.52], [8.355, 8.876, 6.585], [4.831, 10.38, 5.914], [0.05, 10.174, 5.805], [3.275, 0.074, 14.73], [6.27, 8.581, 8.153], [0.687, 0.964, 6.542], [2.921, 8.925, 11.214], [1.604, 2.423, 9.484], [10.127, 7.461, 5.402], [2.532, 7.434, 10.778], [0.096, 8.623, 7.817], [5.405, 4.219, 6.18], [5.147, 6.07, 9.907], [1.073, 3.748, 7.37], [0.381, 2.865, 8.525], [3.674, 9.359, 5.336], [9.826, 3.932, 11.088], [3.021, 3.514, 5.507], [9.6, 7.253, 15.562], [0.8, 4.905, 5.047], [7.44, 1.244, 15.765], [10.181, 3.814, 15.039], [5.914, 0.736, 11.443], [0.868, 6.426, 5.614], [5.428, 4.854, 10.923], [1.425, 3.586, 5.795], [3.498, 0.993, 8.137], [4.831, 1.484, 5.44], [4.603, 10.494, 7.507], [8.22, 8.531, 10.268], [6.742, 6.724, 6.423], [9.913, 8.779, 6.355], [4.023, 2.496, 7.739], [3.474, 0.539, 9.672], [5.708, 2.259, 10.902], [3.281, 3.272, 11.21], [10.23, 5.485, 10.844], [6.857, 8.356, 6.667], [3.643, 6.566, 10.053], [6.149, 6.92, 19.818], [9.701, 3.405, 9.53], [6.022, 7.346, 10.364], [1.055, 6.288, 7.233], [4.846, 3.48, 11.503], [0.355, 6.401, 12.008], [1.317, 7.613, 8.123], [8.867, 8.525, 11.751], [0.813, 2.128, 5.392], [1.967, 6.564, 12.013], [2.126, 0.716, 7.284], [4.502, 0.277, 12.083], [1.995, 0.969, 11.695], [6.137, 9.443, 5.671], [8.631, 3.848, 12.187], [1.349, 7.472, 9.69], [3.189, 10.505, 11.181], [0.638, 3.222, 11.746], [4.916, 3.622, 13.166], [5.452, 5.758, 6.794], [8.435, 0.535, 13.305], [3.242, 7.932, 6.002], [4.287, 6.706, 6.187], [6.229, 10.135, 10.286], [4.372, 2.923, 6.196], [5.309, 5.519, 8.4], [1.884, 2.468, 11.078], [10.312, 7.882, 11.773], [0.644, 4.942, 21.198], [3.835, 0.304, 19.457], [2.147, 3.333, 22.881], [3.898, 4.748, 23.367], [4.396, 5.98, 19.65], [9.349, 1.438, 21.175], [3.897, 9.995, 23.38], [5.652, 5.86, 23.087], [2.792, 3.05, 17.653], [9.146, 3.33, 22.885], [0.397, 4.745, 23.367], [1.946, 8.755, 20.704], [2.94, 7.074, 20.297], [2.147, 0.608, 23.084], [0.208, 5.732, 19.383], [3.896, 8.621, 24.852], [9.068, 8.574, 20.621], [7.393, 3.372, 24.84], [1.978, 3.439, 20.746], [5.851, 1.114, 15.111], [9.148, 2.079, 24.469], [2.146, 8.581, 22.897], [3.894, 3.376, 24.838], [0.398, 9.993, 23.38], [8.717, 6.604, 20.358], [7.476, 6.347, 17.808], [7.855, 10.216, 21.177], [6.243, 8.044, 17.85], [7.07, 0.96, 17.335], [7.399, 4.745, 23.37], [0.397, 6.179, 24.898], [0.312, 7.734, 20.008], [3.898, 0.936, 24.897], [5.644, 3.335, 22.883], [5.645, 8.583, 22.897], [1.365, 4.049, 18.902], [7.738, 2.234, 20.358], [0.398, 0.935, 24.899], [0.4, 3.374, 24.838], [5.238, 9.166, 16.32], [2.148, 7.326, 24.476], [2.149, 4.393, 16.035], [7.403, 6.179, 24.901], [9.147, 0.602, 23.089], [5.649, 0.608, 23.087], [9.063, 4.576, 18.886], [6.886, 7.449, 15.573], [7.868, 5.139, 14.364], [0.116, 9.925, 21.294], [9.149, 5.858, 23.083], [9.146, 8.579, 22.896], [3.897, 6.18, 24.896], [5.904, 3.193, 20.804], [7.396, 9.993, 23.382], [5.648, 2.083, 24.468], [2.043, 9.94, 19.114], [2.893, 6.315, 16.837], [7.267, 4.672, 21.248], [4.474, 7.121, 17.875], [2.148, 2.084, 24.466], [3.613, 9.939, 21.237], [2.146, 5.86, 23.082], [5.479, 1.373, 20.123], [3.147, 2.281, 19.526], [7.08, 0.379, 19.271], [7.398, 0.934, 24.902], [9.149, 7.326, 24.476], [0.398, 8.621, 24.852], [5.649, 7.328, 24.478], [9.354, 1.26, 16.488], [7.393, 8.62, 24.854], [4.019, 4.41, 21.096], [0.846, 8.241, 15.775], [-0.075, 0.578, 17.638], [7.978, 7.69, 12.896], [7.563, 5.469, 19.4], [4.505, 0.226, 15.901], [0.002, 9.332, 17.117], [8.824, 3.372, 13.966], [7.03, 0.853, 12.562], [5.458, 9.657, 18.907], [2.275, 4.252, 13.612], [9.425, 1.773, 13.43], [4.076, 2.892, 15.85], [3.823, 4.108, 14.581], [10.363, 5.807, 13.419], [1.28, 1.675, 17.394], [0.764, 9.257, 14.428], [4.318, 5.674, 15.194], [0.621, 2.088, 20.979], [6.025, 4.353, 19.135], [3.642, 4.83, 18.107], [7.94, 8.952, 18.897], [8.154, 6.857, 14.557], [9.448, 0.694, 19.162], [3.85, 1.03, 17.434], [1.136, 6.497, 17.735], [9.128, 9.972, 12.34], [7.663, 2.744, 15.164], [1.584, 6.564, 15.096], [0.929, 4.936, 14.642], [2.507, 8.419, 16.406]]}, "run_times": ["melt and quench of 2 cells with the learned potential PET-MAD, 64 runs (174 atoms): 2,269 to 6,109 s each on 4 vCPUs (AMD EPYC, Intel Xeon).", "r²SCAN relaxation, 127 runs (174 atoms): 127 to 1,361 s each on 16 vCPUs (AMD EPYC, Intel Xeon).", "HSE06 single point, 4 runs (174 atoms): 421 to 807 s each on 16 vCPUs (AMD EPYC, Intel Xeon)."]}